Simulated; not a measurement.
{"material": "amorphous WO₃", "defect": "S in place of O", "method": "These results are calculated by density functional theory, in the hybrid HSE06 unless a key names another functional. The film is modelled by 6 periodic cells, with no surface, which were chosen from 7 for a low energy and a wide gap. First the learned potential PET-MAD-S 1.6 quenched them from the melt at about 70 K/ps, with springs to keep hot anions from pairing. r²SCAN then aged each by keeping whichever of over 100 local disturbances lowered it, and r²SCAN+rVV10 relaxed it to zero stress. Plain r²SCAN then relaxed its atoms once more. Each site is a random O atom of a cell. The film only relaxes about the defect, and isn't melted or annealed with it, so an impurity that was there during growth may be bonded otherwise. Our plane-wave PAW DFT code relaxed each charge at fixed volume and spin, first in r²SCAN (500 eV) from distorted starts and from the neighbouring charges' structures, and then in HSE06 (450 eV) from the best of those, at Γ. Spin–orbit coupling and zero-point motion are left out. Charged cells have Kumagai and Oba's correction, and vertical levels that of Gake et al., both in our own code, with the film's dielectric constants from perturbation theory in r²SCAN, at Γ in one to three of its cells.", "known_error": "In our tests, mostly on vacancies, H and main-group guests in oxides and nitrides, a site's thermodynamic level in HSE06 moved by 0.05 eV in VASP at the same structures (root mean square), by 0.2 in a cell four times as large, and by 0.2 with 60% more starts, which moved a mean of six sites by 0.1. Most hardly moved, and a few by 1 eV or more. Those starts moved HSE06's vertical levels by 0.4 eV, and formation energies in both HSE06 and r²SCAN by 0.2, apart from two sites in Si₃N₄. Where we compared them, HSE06's gaps of such cells lay from about 1.5 eV under measured ones (SiO₂ and AlN) to about 1 over (Nb₂O₅), so whether a level near an edge is in a real film's gap isn't settled.", "check_against_measurements": "In HSE06, eleven vertical levels in amorphous oxides were 0.9 eV from measured absorption, photoemission and detrapping energies (root mean square), which misses our bar of 0.6, though an absorption also has the attraction that these leave out. The error in a change was 1.2 eV, against 2.1 for predicting none. HSE06's thermodynamic levels in two silicate glasses failed against redox potentials in melts: under 80% of pairs were in order, and changes were worse than predicting none. A melt compensates each charge and these cells don't, and the errors follow the defect's charge, by about 1 eV for each unit.", "definitions": "A level is the Fermi level at which two relaxed charges are equal in energy, whatever barrier lies between them. A vertical level keeps the atoms of its first charge, and has no attraction between electron and hole. Each method's edges are its own highest filled and lowest empty levels of the same cell with nothing added. They can be tail states, and they and the film's own traps can lie on the miscoordinated atoms that a fast quench leaves. U is the level at which a charge gains an electron less that at which it loses one. It is given only at sites where every carrier is on or beside the defect, so its mean needn't be the difference of the mean levels. A carrier counts as spread if under about half of it lies in a sphere of 15 atoms' volume. So small a cell can't hold a shallow, hydrogen-like state. A state with no unpaired electron is spin-restricted. Each method has its own state of each charge, which is the lowest that it found, except that one with a spread carrier has to be 0.7 eV lower to count, and one with a carrier trapped elsewhere 0.5 eV. Charges that weren't tried can be lower, as the film itself can trap further carriers. A bond is any contact within 0.45 Å of the covalent radii's sum that no third atom bridges at over 80°. Formation energies have the Fermi level at the method's own valence edge, and exchange atoms with orthorhombic S₈ and O₂ molecules. They leave out what the glass itself gained, where undoing the defect shows a gain. An atom's spin or share is that in its Voronoi cell.", "charges_tried": ["+2", "+1", "0", "−1"], "site": "4 of 6", "place_angstrom": [3.29, 6.58, 13.56], "bonds_of_the_O_that_was_there_in_r2scan": "W at 1.69 Å", "the_host_cells_atoms_by_number_of_bonds_in_r2scan": {"O": {"1": 19, "2": 57, "3": 5}, "W": {"4": 2, "5": 10, "6": 15}}, "structure_before_relaxing_made_from_the_r2scan_host": {"lattice_angstrom": [[11.431, 1.325, -2.055], [1.124, 13.928, 0.415], [-1.978, 0.511, 13.514]], "positions_angstrom": {"O1": [3.2, 6.25, 3.5], "O2": [7.05, 8.84, 0.23], "O3": [9.49, 2.51, 4.41], "O4": [0.54, 2.2, 6.27], "O5": [6.34, 2.39, -1.17], "O6": [10.69, 13.88, 4.27], "O7": [8.64, 14.05, 0.04], "O8": [5.62, 5.25, 11.25], "O9": [0.98, 9.41, 4.62], "O10": [8.27, 1.35, 2.01], "O11": [3.56, 6.27, 8.43], "O12": [8.55, 11.13, 5.32], "O13": [7.26, 13.14, 9.06], "O14": [10.4, 10.38, 7.37], "O15": [6.37, 2.67, 10.23], "O16": [5.33, 1.61, 7.97], "O17": [4.33, 9.61, 0.04], "O18": [4.48, 1.86, 2.09], "O19": [3.82, 9.11, 11.07], "O20": [3.67, 11.25, 3.36], "O21": [5.76, 5.22, 2.84], "O22": [-1.03, 11.6, 11.12], "O23": [11.24, 13.14, 6.63], "O24": [1.69, 2.3, 2.77], "O25": [0.17, 7.89, 0.88], "O26": [0.58, 6.69, 4.61], "O27": [1.44, 10.35, 10.63], "O28": [2.45, 7.39, 6.14], "O29": [1.41, 13.64, 7.34], "O30": [6.01, 12.01, 4.44], "O31": [4.66, 12.46, 0.79], "O32": [6.53, 11.62, 7.15], "O33": [4.87, 10.56, 9.06], "O34": [4.22, 13.76, 3.25], "O35": [3.7, 3.9, 9.62], "O36": [6.01, 10.63, 2.2], "O37": [5.68, 4.47, 7.84], "O38": [2.9, 1.15, 5.2], "O39": [2.17, 9.23, 2.4], "O40": [11.5, 11.4, 4.9], "O41": [1.48, 4.35, 5.12], "O42": [3.83, 5.21, 6.0], "O43": [-1.5, 8.32, 5.34], "O44": [10.07, 16.51, 0.05], "O45": [10.23, 1.67, 7.07], "O46": [4.93, 12.65, 12.96], "O47": [3.14, -0.08, 7.71], "O48": [6.78, 2.59, 3.75], "O49": [1.82, 11.63, 5.4], "O50": [3.94, 4.29, 1.57], "O51": [3.28, 2.9, 7.21], "O52": [2.55, 8.77, 8.72], "O53": [7.66, 11.94, 13.48], "O54": [3.45, 11.89, 10.87], "O55": [3.1, 14.53, 11.92], "O56": [1.32, 12.4, 12.23], "O57": [5.68, 14.54, 10.8], "O58": [2.41, 15.31, 9.29], "O59": [2.36, 11.25, 8.11], "O60": [0.99, 11.76, 2.71], "O61": [1.59, 10.38, 0.25], "O62": [7.95, 1.19, 8.62], "O63": [6.45, 11.77, 10.97], "O64": [7.92, 1.33, 5.91], "O65": [0.25, 7.52, 7.42], "O66": [6.55, 3.11, 1.23], "O67": [6.94, -0.07, 11.0], "O68": [8.9, 12.85, 7.01], "O69": [6.73, 13.31, 2.24], "O70": [5.19, 7.74, 2.18], "O71": [1.44, 5.14, 7.63], "O72": [2.03, 8.49, -1.16], "O73": [4.15, 3.15, 4.1], "O74": [2.82, 6.93, 0.98], "O75": [1.2, 6.7, 9.9], "O76": [-1.05, 4.84, 6.06], "O77": [6.34, 14.09, 6.29], "O78": [-0.59, 3.18, 8.2], "O79": [7.76, 10.2, 9.12], "O80": [8.13, 13.72, 4.56], "W81": [-0.1, 1.39, 7.91], "W82": [6.54, 11.37, 9.06], "W83": [9.46, 15.22, 4.28], "W84": [5.48, 3.41, 2.76], "W85": [1.13, 11.89, 7.05], "W86": [3.16, 12.92, 12.4], "W87": [1.75, 8.44, 0.72], "W88": [5.01, 3.72, 10.87], "W89": [3.12, 1.65, 3.37], "W90": [6.05, 0.86, 9.54], "W91": [7.59, 1.82, 0.3], "W92": [2.4, 5.95, 5.01], "W93": [10.13, 11.55, 6.18], "W94": [0.28, 10.89, 12.04], "W95": [0.15, 8.14, 5.63], "W96": [5.65, 9.17, 1.14], "W97": [1.84, 7.11, 8.4], "W98": [6.77, 12.91, 12.43], "W99": [3.19, 10.18, 9.94], "W100": [3.9, 1.12, 6.79], "W101": [1.99, 10.71, 3.57], "W102": [5.31, 12.41, 2.5], "W103": [9.91, 14.45, 7.63], "W104": [0.3, 4.03, 6.68], "W105": [4.0, 4.58, 7.75], "W106": [4.41, 6.02, 1.5], "W107": [7.2, 12.54, 5.62], "S108": [3.29, 6.58, 13.56]}}, "gap_in_hse06_ev": 3.85, "gap_in_r2scan_ev": 2.79, "levels": [{"charges": "+2/+1", "above_valence_edge_in_hse06_ev": 2.86, "below_conduction_edge_in_hse06_ev": 1.0, "above_valence_edge_in_r2scan_ev": 2.01}, {"charges": "+1/0", "above_valence_edge_in_hse06_ev": 1.92, "below_conduction_edge_in_hse06_ev": 1.93, "above_valence_edge_in_r2scan_ev": 1.27}, {"charges": "0/−1", "above_valence_edge_in_hse06_ev": 3.46, "below_conduction_edge_in_hse06_ev": 0.39, "above_valence_edge_in_r2scan_ev": 2.7, "notes_on_hse06": ["Here a carrier lies mainly on the film's atoms beyond the defect's first neighbours at charge −1, in a trap that the film has anyway or that the defect made."]}, {"charges": "+2/0", "above_valence_edge_in_hse06_ev": 2.39, "below_conduction_edge_in_hse06_ev": 1.46, "above_valence_edge_in_r2scan_ev": 1.64}], "vertical_levels": [{"from_charge": "+1", "to_charge": "+2", "above_valence_edge_in_hse06_ev": 0.01, "below_conduction_edge_in_hse06_ev": 3.85}, {"from_charge": "+1", "to_charge": "0", "above_valence_edge_in_hse06_ev": 3.66, "below_conduction_edge_in_hse06_ev": 0.19}, {"from_charge": "0", "to_charge": "+1", "above_valence_edge_in_hse06_ev": 0.22, "below_conduction_edge_in_hse06_ev": 3.63}], "u_by_charge_in_hse06_ev": {"+1": -0.94}, "gained_by_the_glass_itself_in_hse06_ev": 0.04, "states_in_hse06": [{"charge": "+2", "unpaired_electrons": 0, "carriers": "on or beside the defect", "lowest_of_the_charges_tried_at_fermi_levels": "below 2.39 eV", "formation_energy_in_r2scan_ev": -1.02, "correction_included_in_hse06_ev": 0.43, "bonds_of_the_added_S": "O at 1.68, W at 2.38 Å", "new_bonds_between_anions": ["O2–S108 at 1.68 Å"], "other_minima": [{"uncorrected_energy_over_this_in_hse06_ev": 0.26, "unpaired_electrons": 0}], "unpaired_electrons_tried_in_either_method": [0, 2], "starts": {"HSE06": 2, "r²SCAN": 16}, "largest_force_ev_per_angstrom": 0.01, "relaxed_positions_of_atoms_that_moved_over_0.15_angstrom": {"O1": [2.98, 5.97, 3.33], "O2": [6.68, 7.85, 0.52], "O5": [6.47, 2.57, -1.18], "O8": [5.79, 5.31, 11.08], "O17": [4.28, 9.47, 0.33], "O21": [5.39, 5.09, 2.85], "O25": [0.01, 8.03, 0.83], "O28": [2.34, 7.3, 6.07], "O31": [4.74, 12.32, 0.81], "O35": [3.83, 3.94, 9.52], "O36": [6.13, 10.48, 2.2], "O37": [5.69, 4.53, 7.6], "O39": [1.99, 9.34, 2.39], "O41": [1.27, 4.38, 5.19], "O42": [3.69, 5.18, 5.89], "O50": [3.86, 4.65, 0.73], "O60": [1.06, 11.91, 2.83], "O70": [4.82, 7.88, 2.59], "O71": [1.27, 5.16, 7.69], "O73": [4.02, 3.13, 4.0], "O74": [2.7, 7.09, 1.03], "O76": [-1.21, 4.9, 6.18], "O78": [-0.74, 3.14, 8.26], "W84": [5.53, 3.27, 2.79], "W87": [1.59, 8.58, 0.72], "W88": [5.12, 3.79, 10.78], "W92": [2.23, 5.88, 4.94], "W96": [5.52, 9.0, 1.42], "W104": [0.1, 4.07, 6.83], "W106": [4.1, 6.04, 1.66], "S108": [3.83, 7.0, 13.59]}}, {"charge": "+1", "unpaired_electrons": 1, "carriers": "on or beside the defect", "formation_energy_in_r2scan_ev": 0.99, "correction_included_in_hse06_ev": 0.13, "bonds_of_the_added_S": "W at 2.27 Å", "atoms_with_most_spin": [{"atom": "S108", "spin": 0.94}, {"atom": "O50", "spin": 0.1, "from_the_added_atom_angstrom": 2.8, "bonds": "W at 1.70 Å"}], "other_minima": [{"uncorrected_energy_over_this_in_hse06_ev": 0.24, "unpaired_electrons": 1}], "unpaired_electrons_tried_in_either_method": [1], "starts": {"HSE06": 2, "r²SCAN": 18}, "largest_force_ev_per_angstrom": 0.034, "relaxed_positions_of_atoms_that_moved_over_0.15_angstrom": {"O2": [7.53, 8.78, 0.61], "O5": [6.47, 2.49, -1.2], "O8": [5.85, 5.25, 11.17], "O17": [5.09, 9.95, -0.19], "O21": [5.39, 5.12, 2.64], "O24": [1.61, 2.14, 2.77], "O25": [-0.09, 8.11, 0.69], "O31": [4.72, 12.32, 0.89], "O35": [3.88, 3.96, 9.56], "O36": [6.02, 10.49, 2.4], "O37": [5.74, 4.57, 7.66], "O39": [1.94, 9.35, 2.37], "O46": [5.07, 12.56, 13.01], "O50": [3.36, 4.4, 1.15], "O53": [7.8, 12.0, 13.51], "O55": [3.16, 14.27, 12.06], "O60": [0.98, 11.92, 2.81], "O69": [6.79, 13.15, 2.29], "O70": [5.08, 7.67, 1.67], "O72": [2.18, 8.53, -1.07], "O73": [4.02, 3.18, 3.96], "O74": [2.48, 7.0, 1.08], "W86": [3.28, 12.67, 12.51], "W87": [1.52, 8.56, 0.72], "W88": [5.16, 3.76, 10.82], "W96": [5.97, 9.16, 1.13], "W106": [3.98, 5.94, 1.51], "S108": [3.05, 6.41, 13.01]}}, {"charge": "0", "unpaired_electrons": 0, "lowest_of_the_charges_tried_at_fermi_levels": "above 2.39 eV and below 3.46 eV", "formation_energy_in_r2scan_ev": 2.26, "bonds_of_the_added_S": "W at 2.18, W at 2.64 Å", "other_minima": [{"uncorrected_energy_over_this_in_hse06_ev": 0.15, "unpaired_electrons": 0}], "unpaired_electrons_tried_in_either_method": [0, 2], "starts": {"HSE06": 3, "r²SCAN": 11}, "largest_force_ev_per_angstrom": 0.018, "relaxed_positions_of_atoms_that_moved_over_0.15_angstrom": {"O2": [7.85, 8.57, 1.31], "O5": [6.42, 2.53, -1.16], "O11": [3.37, 6.2, 8.38], "O12": [8.58, 11.07, 5.48], "O14": [10.46, 10.52, 7.56], "O17": [5.62, 9.8, 0.0], "O18": [4.56, 1.9, 1.97], "O19": [3.75, 8.81, 10.88], "O20": [3.63, 11.13, 3.45], "O21": [5.76, 5.24, 3.05], "O22": [-0.8, 11.81, 11.04], "O24": [1.77, 2.06, 2.55], "O25": [0.15, 7.46, 0.81], "O27": [1.39, 10.18, 10.51], "O28": [2.28, 7.36, 6.14], "O30": [6.02, 11.91, 4.66], "O31": [4.77, 12.09, 1.02], "O32": [6.59, 11.6, 7.3], "O34": [4.46, 13.64, 3.29], "O36": [6.07, 10.33, 2.56], "O37": [5.67, 4.61, 7.72], "O38": [3.0, 1.17, 5.09], "O39": [1.91, 9.36, 2.23], "O41": [1.33, 4.33, 5.04], "O42": [3.68, 5.2, 5.98], "O43": [-1.56, 8.44, 5.28], "O47": [3.03, 0.02, 7.62], "O50": [4.14, 4.5, 1.48], "O52": [2.45, 8.71, 8.59], "O53": [7.83, 12.12, 13.49], "O54": [3.42, 11.52, 11.02], "O55": [2.77, 13.9, 12.15], "O56": [1.4, 11.59, 12.7], "O60": [1.05, 11.93, 2.74], "O61": [1.0, 9.96, -0.15], "O65": [0.07, 7.59, 7.39], "O66": [6.63, 3.24, 1.26], "O69": [6.9, 12.93, 2.33], "O70": [5.18, 7.77, 2.61], "O71": [1.16, 5.2, 7.5], "O72": [2.38, 8.27, -1.05], "O73": [4.09, 3.15, 3.95], "O74": [2.9, 7.04, 1.14], "O75": [1.04, 6.71, 9.82], "O76": [-1.27, 4.64, 5.9], "O79": [7.75, 10.18, 9.28], "W86": [3.28, 12.39, 12.67], "W87": [1.59, 8.33, 0.71], "W89": [3.23, 1.54, 3.19], "W92": [2.24, 5.92, 5.0], "W94": [0.21, 10.6, 11.91], "W96": [6.19, 8.87, 1.4], "W97": [1.67, 7.08, 8.31], "W98": [6.88, 13.06, 12.47], "W99": [3.18, 10.01, 9.87], "W102": [5.47, 12.12, 2.69], "W104": [0.12, 3.99, 6.58], "W106": [4.48, 6.23, 1.71], "W107": [7.23, 12.52, 5.77], "S108": [3.78, 7.18, 13.52]}}, {"charge": "−1", "unpaired_electrons": 1, "carriers": "some trapped elsewhere in the film", "lowest_of_the_charges_tried_at_fermi_levels": "above 3.46 eV", "formation_energy_in_r2scan_ev": 4.96, "correction_included_in_hse06_ev": -0.07, "bonds_of_the_added_S": "W at 2.18, W at 2.65 Å", "atoms_with_most_spin": [{"atom": "W99", "spin": 0.47, "from_the_added_atom_angstrom": 4.6, "bonds": "O at 1.67, O at 1.93, O at 1.95, O at 1.97, O at 2.02, O at 2.31 Å"}, {"atom": "W82", "spin": 0.14, "from_the_added_atom_angstrom": 6.6, "bonds": "O at 1.68, O at 1.82, O at 1.93, O at 1.93, O at 1.96 Å"}], "other_minima": [{"uncorrected_energy_over_this_in_hse06_ev": 0.1, "unpaired_electrons": 1}, {"uncorrected_energy_over_this_in_hse06_ev": 0.2, "unpaired_electrons": 1}], "unpaired_electrons_tried_in_either_method": [1], "starts": {"HSE06": 3, "r²SCAN": 8}, "largest_force_ev_per_angstrom": 0.027, "relaxed_positions_of_atoms_that_moved_over_0.15_angstrom": {"O1": [3.05, 6.19, 3.52], "O2": [7.84, 8.53, 1.33], "O5": [6.44, 2.58, -1.16], "O8": [5.73, 5.33, 11.12], "O11": [3.36, 6.21, 8.35], "O14": [10.45, 10.49, 7.52], "O17": [5.63, 9.79, 0.02], "O19": [3.71, 8.73, 10.84], "O20": [3.65, 11.12, 3.47], "O21": [5.75, 5.25, 3.04], "O22": [-0.8, 11.83, 11.06], "O24": [1.76, 2.03, 2.6], "O25": [0.15, 7.47, 0.84], "O26": [0.41, 6.7, 4.58], "O27": [1.36, 10.22, 10.51], "O28": [2.25, 7.35, 6.11], "O30": [6.02, 11.89, 4.68], "O31": [4.79, 12.09, 1.04], "O32": [6.64, 11.55, 7.29], "O33": [4.96, 10.5, 9.18], "O34": [4.48, 13.64, 3.32], "O36": [6.1, 10.33, 2.58], "O37": [5.64, 4.62, 7.71], "O38": [3.03, 1.18, 5.12], "O39": [1.92, 9.38, 2.23], "O41": [1.28, 4.31, 5.0], "O42": [3.64, 5.18, 5.96], "O43": [-1.56, 8.47, 5.24], "O44": [10.15, 16.59, 0.2], "O46": [5.07, 12.68, 13.01], "O47": [3.03, 0.03, 7.67], "O50": [4.11, 4.5, 1.47], "O52": [2.41, 8.7, 8.55], "O53": [7.82, 12.13, 13.54], "O54": [3.47, 11.51, 11.05], "O55": [2.76, 13.88, 12.14], "O56": [1.38, 11.6, 12.77], "O60": [1.07, 11.95, 2.76], "O61": [0.96, 9.94, -0.16], "O63": [6.57, 11.84, 11.07], "O65": [0.03, 7.58, 7.35], "O66": [6.61, 3.25, 1.27], "O67": [6.93, 0.1, 11.0], "O69": [6.93, 12.94, 2.35], "O70": [5.16, 7.78, 2.61], "O71": [1.12, 5.19, 7.45], "O72": [2.41, 8.29, -1.03], "O73": [4.08, 3.17, 3.95], "O74": [2.89, 7.05, 1.13], "O75": [1.04, 6.68, 9.8], "O76": [-1.31, 4.63, 5.87], "O78": [-0.73, 3.15, 8.1], "O79": [7.79, 10.14, 9.33], "W82": [6.59, 11.31, 9.21], "W86": [3.28, 12.37, 12.66], "W87": [1.56, 8.36, 0.71], "W89": [3.23, 1.53, 3.23], "W92": [2.21, 5.9, 4.99], "W94": [0.25, 10.61, 11.89], "W96": [6.19, 8.87, 1.43], "W97": [1.65, 7.1, 8.29], "W98": [6.86, 13.03, 12.5], "W99": [3.21, 10.0, 9.88], "W102": [5.5, 12.13, 2.7], "W104": [0.09, 3.98, 6.55], "W106": [4.45, 6.24, 1.7], "W107": [7.23, 12.51, 5.79], "S108": [3.77, 7.18, 13.52]}}]}